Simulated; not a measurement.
{"formula": "Mn2Se3", "space_group": "C2/m", "property": "magnetic moments under pressure", "method": {"name": "r²SCAN, from cells of slightly less and more volume with the shape and atoms relaxed, at 0 K", "program": "dft", "known_error": "In our tests of r²SCAN on three strongly magnetic metals, the net moment's fall with pressure was within 12% of the measured one in two of them, but three times too small in YFe₂, and in 29 crystals whose d ln m/d ln V was 1 or more, another meta-GGA found no magnetic order in half, and typically differed by a factor of two in the rest."}, "notes": ["r²SCAN can give V, Cr or Mn moments that are too large, or that the real metal lacks, and may then make it far too soft. In one test, on ten metals in which a third or more of the atoms were of those elements and had at least 1 μB, three bulk moduli were 24 to 43% below the measured ones, and the rest within 18%.", "The remaining notes are on the crystal's structure and ground state.", "Without a U, r²SCAN can turn an insulating sulfide or selenide with moments into a metal, as r²SCAN did GaV₄S₈ in our tests, though most such metals had no gap in HSE06 either.", "r²SCAN can give a metal moments that are too large, or that the real one lacks, and can choose the wrong order.", "r²SCAN's large moments on Mn made several metals' volumes over 5% too large in our tests."], "structure": {"cell": {"a": 6.409, "b": 11.076, "c": 6.491, "beta": 110.16}, "sites": [["Mn", "2a", 0, 0, 0], ["Mn", "2d", 0, 0.5, 0.5], ["Mn", "4g", 0, 0.3404, 0], ["Se", "4i", 0.2589, 0, 0.7425], ["Se", "8j", 0.2502, 0.3384, 0.7721]], "relaxed_in": "r²SCAN", "starting_structure": "a calculated one from the Alexandria database"}, "values": {"log_moment_slope_with_log_volume": 0.34, "hydrostatic_bulk_modulus_GPa": 43.5}, "ground_state": {"method": "r²SCAN", "program": "dft", "energy_above_hull_meV_per_atom": 6, "magnetic_order": "ferromagnetic"}, "notes_on_the_results": {"notes": ["With 2% less and more volume (steps of 0.02 in ln V), and the shape and atoms relaxed, in the same magnetic order, the pressure changes by +0.91 and −0.83 GPa, which is a bulk modulus of 43.5 GPa. Each 1% of volume changes a by 0.31%, b by 0.26% and c by 0.43%, and the angles too.", "The integral of the spin density's size, which is 1.78 μB per atom, changes by −0.69% when squeezed and by +0.69% when stretched, so d ln m/d ln V is 0.34. The net moment doesn't change."]}, "run_times": {"this_property": ["r²SCAN relaxation in a fixed cell, 7 runs (10 atoms, 448 k-points, spin-polarised): from 19 s (1 step) to 2.0 min (4 steps) on 16 vCPUs, summing to 8.2 min."]}}